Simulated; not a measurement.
{"formula": "PtPSe4", "space_group": "C2/m", "property": "relaxed structure and formation energy", "method": {"name": "r²SCAN+rVV10", "program": "dft", "known_error": "On layered crystals in our tests, it missed measured formation enthalpies by 0.08 eV per atom and volumes by 1.9% on average. Its competing phases and elements may have used any of our builds. Put on one zero, their energies agreed within 0.13 meV per atom in nine of ten, but about one magnetic run in fifty ended in another state."}, "notes": ["A learned potential took the relaxation's first steps, and DFT finished it. No distortion of lower symmetry was looked for, except any that an order of spins or orbitals brings, so the crystal may be unstable against one.", "The values with spin–orbit coupling rest on a further run, with no atom moved. All the others leave it out.", "The hull is built from a list of measured and predicted phases of these elements, in the same method. Most of those were relaxed by a learned potential and then loosely by DFT, which in a few left the potential's cell as it was.", "In our tests the cohesive energies of 22 transition metals missed by 0.4 eV per atom on average, and a compound carries its elements' errors in proportion.", "The states at the Fermi level are averaged over about 0.1 eV.", "A label such as Se1 counts that element's sites, in the structure's order.", "The formation energy is relative to fcc Pt, black P (measured enthalpies usually start from red P or else from white P, which lies higher) and trigonal Se.", "Our list of phases has no other structure of this formula, so none was compared."], "values": {"formation_energy_eV_per_atom": -0.217, "energy_above_hull_meV_per_atom": 93, "cohesive_energy_eV_per_atom": 3.63, "band_gap_eV": 0.0, "states_at_fermi_level_per_eV_per_atom": 0.43, "unenhanced_sommerfeld_coefficient_mJ_per_K2_per_mol_of_atoms": 1.02, "density_g_per_cm3": 7.0, "volume_Å3_per_atom": 21.43, "magnetic_order": "none", "formation_energy_with_spin_orbit_eV_per_atom": -0.213, "band_gap_with_spin_orbit_eV": 0.0, "states_at_fermi_level_with_spin_orbit_per_eV_per_atom": 0.44, "dimensions_of_bonding": 2, "is_polar": false, "nearest_neighbours_Å": {"P–Se": 2.48, "Pt–Se": 2.5}, "neighbours": {"Pt": "6 Se (4 at 2.50 and 2 at 2.51 Å) [PtSe₆ octahedron]", "P": "6 Se (2 at 2.48 and 4 at 2.51 Å)", "Se1": "1 Pt at 2.51 Å and 2 P at 2.51 Å", "Se2": "1 P at 2.48 Å and 2 Pt at 2.50 Å"}, "shortest_distances_of_other_pairs_Å": {"Pt–Pt": 3.55}, "lowest_mixture_of_other_formulas": [{"formula": "Se", "share_of_atoms": 0.5}, {"formula": "PtP2", "space_group": "Pa-3", "share_of_atoms": 0.25, "formation_energy_eV_per_atom": -0.797, "structure_is_from": "the Materials Project"}, {"formula": "PtSe2", "space_group": "P-3m1", "share_of_atoms": 0.25, "formation_energy_eV_per_atom": -0.443, "structure_is_from": "the Materials Project"}], "energy_above_that_mixture_meV_per_atom": 93}, "structure": {"cell": {"a": 13.196, "b": 3.554, "c": 6.144, "beta": 116.85}, "sites": [["Pt", "2a", 0, 0, 0], ["P", "2d", 0, 0.5, 0.5], ["Se", "4i", 0.1229, 0, 0.786], ["Se", "4i", 0.3798, 0, 0.714]], "relaxed_in": "r²SCAN+rVV10", "before_relaxation": {"source": "a calculated one from the Alexandria database", "space_group": "C2/m", "cell": {"a": 14.09, "b": 3.6, "c": 6.182, "beta": 114.04}, "sites": [["Pt", "2a", 0, 0, 0], ["P", "2d", 0, 0.5, 0.5], ["Se", "4i", 0.1125, 0, 0.7701], ["Se", "4i", 0.3894, 0, 0.7292]]}}, "notes_on_the_results": {"notes": ["Through its 6 Se, Pt shares edges with 2 Pt and 4 P. Through its 6 Se, P shares edges with 4 Pt and 2 P.", "The strongest bonds, judged by their lengths, form layers, and the shortest contact between those is Se–Se at 3.61 Å.", "No lower state came from starting with parallel spins."]}, "run_times": {"relaxation_and_ground_state": ["The learned potential PET-MAD, first guess at the structure, which DFT may not use (6 atoms): 18 s on 4 vCPUs (AMD EPYC).", "r²SCAN+rVV10 single point, 4 runs (6 atoms): from 9 s (240 k-points, light settings) to 22 s (240 k-points, spin-polarised, light settings) on 4 vCPUs, summing to 59 s.", "r²SCAN+rVV10 relaxation, 2 runs (6 atoms): 13 s (288 k-points, 8 steps) and 18 s (768 k-points, 6 steps) on 16 vCPUs (AMD EPYC).", "r²SCAN+rVV10 single point with band energies (6 atoms, 384 k-points, bands at 483 k-points): 10 s on 16 vCPUs (AMD EPYC).", "r²SCAN+rVV10 single point with density of states (6 atoms, 135 k-points, 1,080-point k-mesh for the density of states): 7 s on 16 vCPUs (Intel Xeon).", "r²SCAN+rVV10+SOC single point with density of states (6 atoms, 135 k-points, 1,080-point k-mesh for the density of states): 34 s on 16 vCPUs (Intel Xeon).", "Together these used 27 vCPU-minutes."]}}